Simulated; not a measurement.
{"formula": "LiSiON", "space_group": "Pca2_1", "property": "elastic stiffness", "method": {"name": "r²SCAN, from the stresses under strains of about 1% with the atoms relaxed, at 0 K", "program": "dft", "known_error": "In our tests of r²SCAN on semiconductors and insulators without moments, the bulk modulus was typically 6% from the measured one (167 crystals), and the shear modulus 4%, mostly too high (57)."}, "notes": ["The constants are the independent ones, in Voigt's notation, with x along a and y in the plane of a and b.", "The first three moduli are a polycrystal's, as Hill's means of Reuss's and Voigt's bounds, and they give the sound speeds and the Debye temperature. The hydrostatic bulk modulus is a single crystal's, in the limit of zero pressure. The minimum conductivity is Cahill's estimate of what vibrations alone would carry in the same solid fully disordered, at high temperature, and isn't the crystal's.", "An elastically stable crystal can still have unstable vibrations.", "The remaining notes are on the crystal's structure and ground state.", "The gap in r²SCAN is typically 20 to 30% too narrow, by our tests."], "values": {"bulk_modulus_GPa": 112, "shear_modulus_GPa": 90.0, "young_modulus_GPa": 213, "poisson_ratio": 0.18, "elastically_stable": true, "elastic_constants_GPa": {"C11": 261, "C12": 52.4, "C13": 43.9, "C22": 179, "C23": 47.6, "C33": 298, "C44": 75.8, "C55": 115, "C66": 73.3}, "density_g_per_cm3": 2.76, "hydrostatic_bulk_modulus_GPa": 110, "bulk_modulus_bounds_GPa": [110, 114], "shear_modulus_bounds_GPa": [87.6, 92.4], "universal_anisotropy_index": 0.31, "bulk_over_shear_modulus": 1.24, "young_moduli_along_x_y_z_GPa": [242, 163, 282], "linear_compressibilities_along_x_y_z_per_TPa": [2.6, 4.21, 2.3], "longitudinal_sound_speed_km_per_s": 9.16, "transverse_sound_speed_km_per_s": 5.71, "mean_sound_speed_km_per_s": 6.29, "debye_temperature_K": 876, "minimum_lattice_thermal_conductivity_W_per_m_K": 2.5}, "structure": {"cell": {"a": 5.186, "b": 6.348, "c": 4.747}, "sites": [["Li", "4a", 0.0979, 0.1132, 0], ["Si", "4a", 0.0809, 0.6207, 0.0132], ["O", "4a", 0.0397, 0.1555, 0.5942], ["N", "4a", 0.1088, 0.5855, 0.6493]], "relaxed_in": "r²SCAN", "starting_structure": "a calculated one from the Materials Project"}, "ground_state": {"method": "r²SCAN", "program": "dft", "energy_above_hull_meV_per_atom": 0, "magnetic_order": "none"}, "run_times": {"this_property": ["r²SCAN relaxation in a fixed cell for the elastic constants, 7 runs (16 atoms, 120 k-points): from 15 s (2 steps) to 51 s (5 steps) on 4 vCPUs, summing to 3.8 min."]}}